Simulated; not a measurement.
{"formula": "Sr3Pd5Al6", "space_group": "Pmmn", "property": "relaxed structure and formation energy", "method": {"name": "r²SCAN", "program": "dft", "known_error": "On alloys and other crystals with few anions or none in our tests, it missed measured formation enthalpies by 0.05 eV per atom and volumes by 1.5% on average. Its competing phases and elements may have used any of our builds. Put on one zero, their energies agreed within 0.13 meV per atom in nine of ten, but about one magnetic run in fifty ended in another state."}, "notes": ["A learned potential took the relaxation's first steps, and DFT finished it. No distortion of lower symmetry was looked for, except any that an order of spins or orbitals brings, so the crystal may be unstable against one.", "The hull is built from a list of measured and predicted phases of these elements, in the same method. Most of those were relaxed by a learned potential and then loosely by DFT, which in a few left the potential's cell as it was.", "In our tests the cohesive energies of 22 transition metals missed by 0.4 eV per atom on average, and a compound carries its elements' errors in proportion.", "The states at the Fermi level are averaged over about 0.1 eV.", "A label such as Sr1 counts that element's sites, in the structure's order.", "The formation energy is relative to fcc Sr (ferromagnetic in r²SCAN, unlike the real metal; the moments lower that metal by about 8 meV per Sr atom), fcc Pd (ferromagnetic in r²SCAN, unlike the real metal; the moments lower that metal by about 10 meV per Pd atom) and fcc Al.", "Our list of phases has no other structure of this formula, so none was compared."], "values": {"formation_energy_eV_per_atom": -0.687, "energy_above_hull_meV_per_atom": 64, "cohesive_energy_eV_per_atom": 4.08, "band_gap_eV": 0.0, "states_at_fermi_level_per_eV_per_atom": 0.48, "unenhanced_sommerfeld_coefficient_mJ_per_K2_per_mol_of_atoms": 1.14, "density_g_per_cm3": 5.45, "volume_Å3_per_atom": 20.84, "magnetic_order": "none", "dimensions_of_bonding": 3, "is_polar": false, "nearest_neighbours_Å": {"Pd–Al": 2.5, "Sr–Pd": 3.16}, "neighbours": {"Sr1": "6 Pd (2 at 3.16 and 4 at 3.31 Å) and 10 Al at 3.38 to 3.71 Å", "Sr2": "6 Pd (2 at 3.23, 2 at 3.28 and 2 at 3.32 Å) and 8 Al at 3.29 to 3.56 Å", "Pd1": "4 Al (2 at 2.50 and 2 at 2.52 Å) and 4 Sr at 3.32 Å", "Pd2": "5 Al (3 at 2.55 and 2 at 2.63 Å), 1 Pd at 2.85 Å and 3 Sr (1 at 3.16 and 2 at 3.28 Å)", "Pd3": "5 Al (4 at 2.57 to 2.60 and 1 at 3.00 Å) and 4 Sr (2 at 3.23 and 2 at 3.31 Å)", "Al1": "4 Pd at 2.55 Å, 2 Al at 2.70 Å and 4 Sr (2 at 3.29 and 2 at 3.41 Å)", "Al2 and Al3": "4 Pd at 2.50 to 2.60 Å, 4 Al at 2.94 to 3.05 Å and 4 Sr at 3.38 to 3.51 Å", "Al4": "4 Pd (1 at 2.55, 2 at 2.63 and 1 at 3.00 Å), 3 Al (1 at 2.70 and 2 at 3.03 Å) and 5 Sr (2 at 3.37, 1 at 3.56 and 2 at 3.71 Å)"}, "lowest_mixture_of_other_formulas": [{"formula": "Sr2Pd4Al5", "space_group": "Pnma", "share_of_atoms": 0.786, "formation_energy_eV_per_atom": -0.77, "structure_is_from": "the Materials Project"}, {"formula": "Sr2Pd2Al", "space_group": "C2/c", "share_of_atoms": 0.119, "formation_energy_eV_per_atom": -0.692, "structure_is_by_analogy": true}, {"formula": "SrPdAl2", "space_group": "Cmcm", "share_of_atoms": 0.095, "formation_energy_eV_per_atom": -0.665, "structure_is_by_analogy": true}], "energy_above_that_mixture_meV_per_atom": 64}, "structure": {"origin_choice": 2, "cell": {"a": 4.229, "b": 12.861, "c": 10.727}, "sites": [["Sr", "2a", 0.25, 0.25, 0.2381], ["Sr", "4e", 0.25, 0.5903, 0.2507], ["Pd", "2a", 0.25, 0.25, 0.6076], ["Pd", "4e", 0.25, 0.1393, 0.9751], ["Pd", "4e", 0.25, 0.5777, 0.6441], ["Al", "2b", 0.25, 0.75, 0.0114], ["Al", "2b", 0.25, 0.75, 0.5166], ["Al", "4e", 0.25, 0.079, 0.492], ["Al", "4e", 0.25, 0.554, 0.9221]], "relaxed_in": "r²SCAN", "before_relaxation": {"source": "a calculated one from the Alexandria database", "space_group": "Pmmn", "origin_choice": 2, "cell": {"a": 4.278, "b": 12.995, "c": 10.607}, "sites": [["Sr", "2a", 0.25, 0.25, 0.239], ["Sr", "4e", 0.25, 0.5904, 0.2509], ["Pd", "2a", 0.25, 0.25, 0.6093], ["Pd", "4e", 0.25, 0.1387, 0.9744], ["Pd", "4e", 0.25, 0.5779, 0.6469], ["Al", "2b", 0.25, 0.75, 0.0115], ["Al", "2b", 0.25, 0.75, 0.5173], ["Al", "4e", 0.25, 0.0787, 0.4922], ["Al", "4e", 0.25, 0.5544, 0.9186]]}}, "notes_on_the_results": {"notes": ["The Sr₂Pd₂Al in the mixture lies 5 meV per atom below a measured form, which is in space group Fdd2 (COD 1561386).", "No lower state came from starting with parallel or opposed spins."]}, "run_times": {"relaxation_and_ground_state": ["The learned potential PET-MAD, first guess at the structure, which DFT may not use (28 atoms): 16 s on 4 vCPUs (AMD EPYC).", "r²SCAN single point (28 atoms, 20 k-points, spin-polarised): 57 s on 4 vCPUs (Intel Xeon).", "r²SCAN single point, 14 runs: from 11 s (28 atoms, 72 k-points, light settings) to 75 s (28 atoms, 72 k-points, spin-polarised, light settings) on 16 vCPUs, summing to 7.0 min.", "r²SCAN relaxation (28 atoms, 72 k-points, 5 steps): 18 s on 16 vCPUs (Intel Xeon).", "r²SCAN single point with band energies (28 atoms, 84 k-points, bands at 114 k-points): 46 s on 16 vCPUs (Intel Xeon).", "Together these used 2.2 vCPU-hours."]}}